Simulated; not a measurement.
{"step": "Hf(NH2)F* → Hf(HF)(NH)*", "face": "HfN(100)", "about": "Part of a network of reactions for the thermal atomic layer deposition of HfN on itself. The slab was cut from the crystal at rev-vdW-DF2's lattice (a = 4.529 Å), and is 6.9 Å thick, with its lowest 50% of atoms held and Hf and N outermost. In rev-vdW-DF2 it had the lowest surface energy of 6 endings with the film's own formula, of 6 low-index faces that aren't polar, each in its smallest cell. In rev-vdW-DF2's tests of this slab with Cl, CO and an adatom, a finer k-mesh than the energies' moved an energy of adsorption by up to 0.02 eV (1.1%), a wider cell (where the site was the same) by 0.01 eV (0.6%), and more held layers by 0.07 eV (3.0%), where the percentages are of those energies' mean size. Its low work function can bring the program's warning of density in the vacuum, but 7.5 Å more vacuum moved the energies of NH₃, NH₂ and Br by at most 0.001 eV (0.1% of their binding). Vibrations are taken on a rigid slab, so by the reduced mass the stretch of a bond to one of its N, other than H's, can be a quarter or more too low.", "method": "Plane-wave PAW DFT in our DFT code. rev-vdW-DF2 made the structures and vibrations, from starts that learned potentials proposed, and r²SCAN+rVV10, optB88-vdW and RPBE are single points on those structures. optB88-vdW is close kin to rev-vdW-DF2, so their agreement shows little, and RPBE has no dispersion, so it binds large fragments too weakly. A star marks what is adsorbed. Each fragment is alone in its cell on a clean face, where a film that grows is crowded and rough. Energies are electronic, with no zero-point energy unless they say so. The slab is Hf40N40, with its lowest 40 atoms held, in a cell of 1.03 nm² by 25 Å, with a dipole correction. Its k-mesh is 2×2 shifted for structures and 3×3 for energies, which are extrapolated from a Gaussian smearing of 0.2 eV. Each energy had a search for lower electronic states. rev-vdW-DF2's also tested for a magnet, and the other methods have spin only where it found one. Wavenumbers are with the slab held still, so by the reduced mass the stretch of a bond to one of its atoms is too low, by up to about half where that atom is much the lighter. Reactants and products are each at their lowest found, and apart, from runs that aren't among those timed here. Atoms count as bonded within 1.22 times the sum of their covalent radii plus 0.1 Å, and hollows of different stacking aren't told apart.", "search": "The learned potential PET-MAD began 36 scans and 80 guesses with the bonds half made, and refined the lowest. DFT tried 1 of the lowest paths, and a lower one may exist. Moves between sites and conformers are taken to be faster than the step. One calculator jumped between all these structures, which is the likely cause of any warning on its trajectory's energy.", "known_errors": ["Against 15 barriers of small molecules on Ru, Rh, Ir and NiAl, derived from measurements (three are those of functionals that match molecular beams, one of them RPBE), the mean absolute error was 0.41 eV (46% of the mean size) in rev-vdW-DF2, 0.50 (55%) in r²SCAN+rVV10, 0.35 (39%) in optB88-vdW and 0.16 (18%) in RPBE. On average rev-vdW-DF2 put the 7 from the gas 0.56 eV (77%) too low, the 5 splittings on the surface 0.29 eV (31%) too low and the 3 recombinations 0.28 eV (22%) too high. In rev-vdW-DF2, 29 differences between them of over 0.2 eV (0.87 on average) were 58% off, and 86% had the right sign. So rev-vdW-DF2 missed our pass mark (0.2 eV and 25%, with differences under 50% off and 85% right in sign). RPBE met it. Trends between faces are barely tested. No measured case had a halogen, a precursor or a large ligand, or was on Mo or a silicide.", "In all 26 whole reactions that were checked against tabulated enthalpies (of metal halides, carbonyls and RuO₄), all four methods put the way from the gaseous precursor to the film too far uphill, by a mean 1.6 to 1.9 eV a molecule (47% to 57% of the mean size). Their spread doesn't show this error, and how it's shared among the steps is unknown.", "A random 162 steps were searched again on PET-MAD alone, about three times as hard and from another seed. In rev-vdW-DF2 its top was over 0.1 eV lower (about 14% of a typical barrier) in 24, and that much higher in 11. Only 10 of the lower ones were converged saddles that lead to the products, and those were at most 0.5 eV lower.", "As a test of the program alone, VASP made r²SCAN+rVV10 single points on the same structures for 1099 steps of smaller fragments without spin. Its barriers differed from our DFT code's by a mean 0.004 eV (0.6% of their mean size), and by at most 0.03."], "outcome": "On the lowest proposed path DFT couldn't converge this step's saddle, so the barrier is only an estimate, which may be too high or too low. The top is no stationary point: DFT relaxed it with its reacting coordinates held where PET-MAD's path was highest, and with springs on any other bond within the adsorbate that was about to part. Its distances from the slab were held too, as a first relaxation slid away from that point or was otherwise unsound. ", "in_rev-vdW-DF2": {"apart": {"Hf(NH2)F*": "Hf to 4 Hf and 1 N; F to 1 Hf; N to 1 Hf"}, "at_the_top": {"bonds_to_the_slab_Å": {"Hf1–N(s)": [2.12], "Hf1–Hf(s)": [3.08, 3.09, 3.2, 3.2], "N3–Hf(s)": [2.14]}, "own_bonds_Å": {"Hf1–F2": 2.39, "Hf1–N3": 1.97, "N3–H4": 1.03, "F2–H5": 0.94}, "bader_charge_e": -0.19, "bader_charges_e": {"Hf1": 1.01, "F2": -0.77, "N3": -1.46, "H4": 0.34, "H5": 0.69}, "work_function_eV": {"clean": 2.87, "with_it": 2.76}, "d_band_centre_of_the_bonded_atoms_when_clean_eV": 1.44, "largest_move_of_a_slab_atom_Å": 0.2, "wavenumbers_cm-1": "490i 173i 44 76 88 143 159 199 238 302 453 524 630 3383 3693"}}, "notes": ["Hf(HF)(NH)* has no energy, as it relaxed to HfH(NH)F*."], "run_times": ["a search for a fragment's poses with the learned potential PET-MAD (85 atoms): 455 s on 16 vCPUs (Intel Xeon).", "a search for a step's saddles with the learned potential PET-MAD (85 atoms): 507 s on 16 vCPUs (AMD EPYC).", "rev-vdW-DF2 search for a saddle and its ends in our DFT code, with the learned potential PET-MAD choosing the steps (85 atoms): 1,104 s on 16 vCPUs (AMD EPYC).", "rev-vdW-DF2 relaxation of a slab in our DFT code (80 atoms): 41 s on 16 vCPUs (AMD EPYC).", "rev-vdW-DF2 single point on a slab in our DFT code, with a search for lower electronic states, 3 runs (80 to 85 atoms): 50 to 641 s each on 16 vCPUs (AMD EPYC, Intel Xeon).", "r²SCAN+rVV10 single point on a slab in our DFT code, with a search for lower electronic states, 2 runs (80 to 85 atoms): 185 to 443 s each on 16 vCPUs (AMD EPYC).", "optB88-vdW single point on a slab in our DFT code, with a search for lower electronic states, 2 runs (80 to 85 atoms): 68 to 107 s each on 16 vCPUs (AMD EPYC).", "RPBE single point on a slab in our DFT code, with a search for lower electronic states, 2 runs (80 to 85 atoms): 60 to 79 s each on 16 vCPUs (AMD EPYC).", "rev-vdW-DF2 relaxation of a held top in our DFT code, with the learned potential PET-MAD choosing the steps (85 atoms): 246 s on 16 vCPUs (AMD EPYC).", "rev-vdW-DF2 force constants of an adsorbate by finite differences in our DFT code (85 atoms): 1,046 s on 16 vCPUs (Intel Xeon)."]}